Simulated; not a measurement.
{"formula": "Th3Ni2B2C3", "space_group": "I4/mmm", "property": "optical response and colour of a metal", "method": {"name": "r²SCAN", "program": "dft", "known_error": "In our tests on 21 metals, its reflectance near 633 nm missed the measured one by 4 percentage points in the median, but by 19 to 28 in copper, TiN and AuAl₂, and in an earlier test by 38 in VN."}, "notes": ["The spectrum is that of independent particles, without local fields or spin–orbit coupling. The free electrons' damping isn't calculated, but taken as 0.1 eV. The transitions between bands are smeared by 0.1 eV, and their lifetimes, which would smooth peaks and dips, are left out.", "A reflectance is a flat surface's at normal incidence, and the colour is that of its mirror reflection in daylight. They and ε are means over polarisations. The film is free-standing and has that mean ε, and the sunlight is AM1.5G. The sphere is far smaller than the wavelength, and a value for a range is a mean over photon energy.", "The lowest plasmon is taken as the first energy at which ε₁ rises through zero with an ε₂ under 2, or under 5 if that zero is sharp. The strongest peak of energy loss can lie far higher. Over 8 eV ε₁ often grazes zero, so the plasmon can be many eV wide, and another zero could have counted. Its energy hasn't been tested against measurement."], "values": {"unscreened_plasma_energy_of_free_electrons_eV": 3.99, "least_unscreened_plasma_energy_over_polarisations_eV": 2.32, "polarisation_of_plasmon_and_onset": "across c", "lowest_plasmon_eV": 15.65, "interband_onset_eV": null, "reflectance_percent": {"450 nm": 43, "550 nm": 44, "633 nm": 42, "650 nm": 41}, "permittivity_at_633_nm": {"ε1": 8.0, "ε2": 15}, "interband_ε2": {"0.5 eV": 43, "0.75 eV": 16, "1 eV": 9.6, "1.25 eV": 9.7, "1.5 eV": 12, "2 eV": 15, "3 eV": 9.1, "5 eV": 7.7}, "colour_CIELAB": {"L*": 72, "a*": -2, "b*": 0, "C*": 2}, "sunlight_absorbed_by_an_opaque_piece_percent": 52, "daylight_through_a_10_nm_film_percent": 27, "width_of_hyperbolic_range_eV": 0.0, "absorption_of_a_small_sphere_in_water_um2_per_um3": {"400 to 700 nm": 16, "700 to 1350 nm": 9.2}, "mean_interband_ε2_from_800_to_2500_nm": 15}, "structure": {"cell": {"a": 3.776, "c": 20.26}, "sites": [["Th", "2a", 0, 0, 0], ["Th", "4e", 0, 0, 0.3671], ["Ni", "4d", 0, 0.5, 0.25], ["B", "4e", 0, 0, 0.2016], ["C", "2b", 0, 0, 0.5], ["C", "4e", 0, 0, 0.1258]], "relaxed_in": "r²SCAN", "starting_structure": "a calculated one, made by putting other elements into a structure from the Materials Project or the Crystallography Open Database and relaxing it with the learned potential PET-OMat"}, "ground_state": {"method": "r²SCAN", "program": "dft", "energy_above_hull_meV_per_atom": 7, "magnetic_order": "none"}, "notes_on_the_results": {"notes": ["The free electrons' plasma energy is 3.99 eV (4.6 across c and 2.3 along c). The plasmon is given for light polarised across c, where the crystal conducts best. That polarisation's ε₁ first rises through zero at 1.58 eV, but with an ε₂ of 9.5 that is too damped to count as a plasmon. The lowest zero that is sharp, or has little loss, is the plasmon at 15.65 eV.", "Up to 8 eV, the mean ε₂ of the transitions between bands has local peaks of 17 at 2.2 eV and 9.5 at 4.5 eV. For light polarised across c, the ε₂ of the transitions between bands is already over 1 at 0.3 eV, the lowest energy that is looked at, so no onset is given. A clear window, in which it stays under 1 just above the plasmon, is looked for only where the plasmon lies under 5 eV.", "At 633 nm, by axis, ε is 3.8 + 9.5i across c and 16 + 27i along c. Depending on the polarisation, it reflects 36% across c and 54% along c, a contrast of 18 points.", "The absorption of a small sphere of it in water has no strong, clear peak between 0.5 and 5 eV, but rises to 46 μm² per μm³ by 5 eV. The sphere's plasmon needs ε₁ near −3.5 and a small ε₂.", "From 4.88 eV to 6.02 eV, ε₁ is negative for one polarisation and positive for another, and that is the widest of several such stretches. But to count as hyperbolic it has to be larger in size than ε₂ in both, and no such range is 0.05 eV wide. Within that stretch it comes nearest at 5.64 eV, where ε is 3.2 + 7.6i across c and −1.7 + 6.0i along c."]}, "run_times": {"this_property": ["r²SCAN single point with independent-particle optics (10 atoms, 512 k-points, 138 bands, k·p interpolation between the k-points): 96 s on 4 vCPUs (Intel Xeon)."]}}